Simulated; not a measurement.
{"formula": "Sr3CaSn12", "space_group": "P4/mmm", "property": "relaxed structure and formation energy", "method": {"name": "r²SCAN", "program": "dft", "known_error": "On alloys and other crystals with few anions or none in our tests, it missed measured formation enthalpies by 0.05 eV per atom and volumes by 1.5% on average. Its competing phases and elements may have used any of our builds. Put on one zero, their energies agreed within 0.13 meV per atom in nine of ten, but about one magnetic run in fifty ended in another state."}, "notes": ["A learned potential took the relaxation's first steps, and DFT finished it. No distortion of lower symmetry was looked for, except any that an order of spins or orbitals brings, so the crystal may be unstable against one.", "The values with spin–orbit coupling rest on a further run, with no atom moved. All the others leave it out.", "The hull is built from a list of measured and predicted phases of these elements, in the same method. Most of those were relaxed by a learned potential and then loosely by DFT, which in a few left the potential's cell as it was.", "The states at the Fermi level are averaged over about 0.1 eV.", "A label such as Sr1 counts that element's sites, in the structure's order.", "The formation energy is relative to fcc Sr (ferromagnetic in r²SCAN, unlike the real metal; the moments lower that metal by about 8 meV per Sr atom), fcc Ca and grey Sn.", "Our list of phases has no other structure of this formula, so none was compared.", "r²SCAN puts grey tin, the reference for Sn, about 0.1 eV per atom too far below white tin, the metal (against the real difference in Mehl et al., arXiv:2010.07168). So a metal's formation energy can be about 0.1 eV too high for each Sn atom, as our fit to measured intermetallics also finds, with a wide scatter. That changes its energy above the hull only where elemental Sn is a competing phase."], "structure": {"cell": {"a": 4.817, "c": 19.297}, "sites": [["Sr", "1a", 0, 0, 0], ["Sr", "2g", 0, 0, 0.2528], ["Ca", "1b", 0, 0, 0.5], ["Sn", "1c", 0.5, 0.5, 0], ["Sn", "1d", 0.5, 0.5, 0.5], ["Sn", "2h", 0.5, 0.5, 0.2524], ["Sn", "4i", 0, 0.5, 0.1264], ["Sn", "4i", 0, 0.5, 0.3794]], "relaxed_in": "r²SCAN", "before_relaxation": {"source": "a calculated one from the Alexandria database", "space_group": "P4/mmm", "cell": {"a": 4.841, "c": 19.362}, "sites": [["Sr", "1a", 0, 0, 0], ["Sr", "2g", 0, 0, 0.2527], ["Ca", "1b", 0, 0, 0.5], ["Sn", "1c", 0.5, 0.5, 0], ["Sn", "1d", 0.5, 0.5, 0.5], ["Sn", "2h", 0.5, 0.5, 0.2526], ["Sn", "4i", 0, 0.5, 0.1263], ["Sn", "4i", 0, 0.5, 0.3795]]}}, "values": {"formation_energy_eV_per_atom": -0.368, "energy_above_hull_meV_per_atom": 75, "cohesive_energy_eV_per_atom": 3.28, "band_gap_eV": 0.0, "states_at_fermi_level_per_eV_per_atom": 0.24, "unenhanced_sommerfeld_coefficient_mJ_per_K2_per_mol_of_atoms": 0.56, "density_g_per_cm3": 6.41, "volume_Å3_per_atom": 27.98, "magnetic_order": "none", "formation_energy_with_spin_orbit_eV_per_atom": -0.367, "band_gap_with_spin_orbit_eV": 0.0, "states_at_fermi_level_with_spin_orbit_per_eV_per_atom": 0.24, "dimensions_of_bonding": 3, "is_polar": false, "nearest_neighbours_Å": {"Ca–Sn": 3.35, "Sn–Sn": 3.35, "Sr–Sn": 3.41}, "neighbours": {"Sr1 and Sr2": "12 Sn at 3.41 to 3.43 Å [cuboctahedron]", "Ca": "12 Sn (8 at 3.35 and 4 at 3.41 Å) [cuboctahedron]", "Sn1, Sn3 and Sn4": "4 Sr at 3.41 to 3.43 Å and 8 Sn at 3.41 to 3.44 Å", "Sn2": "8 Sn at 3.35 Å and 4 Ca at 3.41 Å", "Sn5": "2 Ca at 3.35 Å, 8 Sn (2 at 3.35, 4 at 3.41 and 2 at 3.44 Å) and 2 Sr at 3.43 Å [cuboctahedron]"}, "lowest_mixture_of_other_formulas": [{"formula": "SrSn2", "space_group": "P6_3mc", "share_of_atoms": 0.562, "formation_energy_eV_per_atom": -0.604, "structure_is_by_analogy": true}, {"formula": "Sn", "share_of_atoms": 0.25}, {"formula": "CaSn2", "space_group": "R-3m", "share_of_atoms": 0.188, "formation_energy_eV_per_atom": -0.548, "structure_is_by_analogy": true}], "energy_above_that_mixture_meV_per_atom": 75}, "notes_on_the_results": {"notes": ["The relaxed crystal is itself among the listed phases, one from Alexandria.", "No moments survive from a start with parallel spins."]}, "run_times": {"relaxation_and_ground_state": ["The learned potential PET-MAD, first guess at the structure, which DFT may not use (16 atoms): 13 s on 4 vCPUs (AMD EPYC).", "r²SCAN single point, 3 runs (16 atoms): from 14 s (72 k-points, light settings) to 28 s (32 k-points, spin-polarised) on 4 vCPUs, summing to 63 s.", "r²SCAN single point (16 atoms, 484 k-points): 18 s on 16 vCPUs (AMD EPYC).", "r²SCAN relaxation, 2 runs (16 atoms, 4 steps): 14 s (98 k-points) and 22 s (484 k-points) on 16 vCPUs (AMD EPYC).", "r²SCAN single point with band energies (16 atoms, 98 k-points, bands at 75 k-points): 21 s on 16 vCPUs (AMD EPYC).", "r²SCAN single point with density of states (16 atoms, 36 k-points, 288-point k-mesh for the density of states): 12 s on 16 vCPUs (AMD EPYC).", "r²SCAN+SOC single point with density of states (16 atoms, 36 k-points, 288-point k-mesh for the density of states): 32 s on 16 vCPUs (AMD EPYC).", "Together these used 37 vCPU-minutes."]}}